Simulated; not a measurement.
{"fragment": "CH3CHCH3", "formula": "C3H7", "face": "NiSi₂(111)", "about": "Part of a network of reactions for the thermal atomic layer deposition of NiSi2 on itself. The slab was cut from the crystal at rev-vdW-DF2's lattice (a = 5.437 Å), and is 10.9 Å thick, with its lowest 50% of atoms held and Si outermost. In rev-vdW-DF2 it had the lowest surface energy of 18 endings of 9 low-index faces that aren't polar, each in its smallest cell, at chemical potentials midway between those of the film's equilibria with its two neighbouring solids. In rev-vdW-DF2's tests of this slab with Cl, CO and an adatom, a finer k-mesh than the energies' moved an energy of adsorption by up to 0.02 eV (2.5%), a wider cell (where the site was the same) by 0.009 eV (1.1%), and more held layers by 0.01 eV (1.2%), where the percentages are of those energies' mean size.", "method": "Plane-wave PAW DFT. rev-vdW-DF2 made the structures and vibrations, from starts that learned potentials proposed, and r²SCAN+rVV10, optB88-vdW and RPBE are single points on those structures. optB88-vdW is close kin to rev-vdW-DF2, so their agreement shows little, and RPBE has no dispersion, so it binds large fragments too weakly. A star marks what is adsorbed. Each fragment is alone in its cell on a clean face, where a film that grows is crowded and rough. Energies are electronic, with no zero-point energy unless they say so. The slab is Ni36Si72, with its lowest 54 atoms held, in a cell of 1.15 nm² by 27.5 Å, with a dipole correction. Its k-mesh is 2×2 shifted for structures and 3×3 shifted for energies, which are extrapolated from a Gaussian smearing of 0.2 eV. Each energy had a search for lower electronic states. rev-vdW-DF2's also tested for a magnet, and the other methods have spin only where it found one. Free molecules and solids were relaxed in rev-vdW-DF2 too, in cells and meshes of their own, and each method has one cutoff for them and the slab. Atoms count as bonded within 1.22 times the sum of their covalent radii plus 0.1 Å, and hollows of different stacking aren't told apart. Wavenumbers are with the slab held still, so by the reduced mass the stretch of a bond to one of its atoms is too low, by up to about half where that atom is much the lighter.", "search": "The learned potential PET-MAD relaxed 112 starts, which were made by docking it at random sites. It then tried 64 changes to the lowest. Another learned potential relaxed 144 more starts. DFT relaxed 2 of the proposed structures.", "known_errors": ["Against 9 binding energies of H, O and small molecules on Ru, Rh and Ir, derived from measurements, the mean absolute error was 0.33 eV (29% of the mean size) in rev-vdW-DF2, 0.49 (43%) in r²SCAN+rVV10, 0.33 (29%) in optB88-vdW and 0.29 (25%) in RPBE. In rev-vdW-DF2, all of them were too strong. RPBE's error is mostly that of NH₃ and two alkanes, which it binds too weakly or not at all. In rev-vdW-DF2, 7 differences between them of over 0.2 eV (0.61 on average) were 25% off, and 100% had the right sign. So rev-vdW-DF2 missed our pass mark (0.2 eV and 25%, with differences under 50% off and 85% right in sign). Trends between faces are barely tested. No measured case had a halogen, a precursor or a large ligand, or was on Mo or a compound.", "A random 75 early fragments were searched again, about three times as hard and from another seed. In rev-vdW-DF2 that found a state over 0.1 eV lower (3% of a mean formation energy) in 6 of them, by at most 0.8 eV. The larger ones among them had had about 50 to 65 starts on PET-MAD, where later ones have 112."], "first_starts_that_became_something_else_on_PET-MAD": {"CH3CHCH2* + H*": 7}, "formation_energy_eV": {"reaction": "3 CH4(g) → CH3CHCH3* + 2.5 H2(g)", "rev-vdW-DF2": 0.96, "r²SCAN+rVV10": 1.05, "optB88-vdW": 0.9, "RPBE": 1.93, "range": "1.03 eV, 85% of their mean size (0.15 eV without RPBE)", "signs": "agree"}, "in_rev-vdW-DF2": {"bonded": "C to 1 Si", "bonds_to_the_slab_Å": {"C5–Si(s)": [1.93]}, "own_bonds_Å": {"C1–C5": 1.53, "C5–C7": 1.53}, "bader_charge_e": -0.58, "bader_charges_e": {"C1": 0.02, "C5": -0.59, "C7": 0.02}, "work_function_eV": {"clean": 4.74, "with_it": 4.47}, "largest_move_of_a_slab_atom_Å": 0.09, "structure_Å": "C1 0.00 0.00 2.65; H2 0.02 -1.04 2.28; H3 -0.13 -0.04 3.74; H4 0.98 0.46 2.45; C5 -1.12 0.82 2.02; H6 -2.09 0.30 2.18; C7 -1.19 2.22 2.64; H8 -2.03 2.81 2.26; H9 -1.31 2.13 3.74; H10 -0.26 2.78 2.46; Si(s) -1.03 0.87 0.09"}, "run_times": ["a search for a fragment's poses with the learned potential PET-MAD (118 atoms): 791 s on 16 vCPUs (AMD EPYC).", "relaxations with a learned potential, and not DFT (118 atoms): 17 s on one shared H100.", "rev-vdW-DF2 relaxation of a slab, 3 runs (108 to 118 atoms): 33 to 135 s each on 16 vCPUs (AMD EPYC).", "rev-vdW-DF2 single point on a slab, with a search for lower electronic states, 3 runs (108 to 118 atoms): 26 to 305 s each on 16 vCPUs (AMD EPYC).", "r²SCAN+rVV10 single point on a slab, with a search for lower electronic states, 2 runs (108 to 118 atoms): 128 to 254 s each on 16 vCPUs (AMD EPYC, Intel Xeon).", "optB88-vdW single point on a slab, with a search for lower electronic states, 2 runs (108 to 118 atoms): 47 to 83 s each on 16 vCPUs (AMD EPYC, Intel Xeon).", "RPBE single point on a slab, with a search for lower electronic states, 2 runs (108 to 118 atoms): 45 to 50 s each on 16 vCPUs (AMD EPYC).", "rev-vdW-DF2 force constants of an adsorbate by finite differences in the DFT code, 2 runs (118 atoms): 479 to 909 s each on 16 vCPUs (AMD EPYC)."]}